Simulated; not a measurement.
{"formula": "Rb2AgVS4", "space_group": "Fddd", "property": "relaxed structure and ground state", "method": {"name": "optB88-vdW", "program": "VASP 6.6.1", "in_general": "The crystal is relaxed with density functional theory in VASP, a plane-wave PAW code, using optB88-vdW, a nonlocal van der Waals functional, with spin. DFT starts from a learned potential's guess (PET-MAD or PET-OMat) where that lies near the starting structure, and from the starting structure too where the guess goes far. A few collinear magnetic orders are tried wherever a moment survives, and the relaxation keeps the starting symmetry unless such an order lowers it. All this is at 0 K, for perfectly ordered crystals, without zero-point energy, spin–orbit coupling or a Hubbard U. VASP gives the energies, forces and stresses, and our own optimiser moves the atoms and the cell, with the stress corrected for the finite cutoff."}, "values": {"volume_Å3_per_atom": 27.79, "density_g_per_cm3": 3.42, "formation_energy_eV_per_atom": -1.073, "band_gap_eV": 1.33, "least_direct_gap_eV": 1.45, "magnetic_order": "none"}, "structure": {"origin_choice": 2, "cell": {"a": 5.82, "b": 13.302, "c": 22.974}, "sites": [["Rb", "16g", 0.125, 0.125, 0.444], ["Ag", "8a", 0.125, 0.125, 0.125], ["V", "8b", 0.125, 0.125, 0.625], ["S", "32h", 0.0786, 0.2766, 0.9313]], "relaxed_in": "optB88-vdW", "starting_structure": "a measured one from the Crystallography Open Database", "before_relaxation": {"space_group": "Fddd", "origin_choice": 2, "cell": {"a": 5.82, "b": 13.359, "c": 23.184}, "sites": [["Rb", "16g", 0.125, 0.125, 0.4451], ["Ag", "8a", 0.125, 0.125, 0.125], ["V", "8b", 0.125, 0.125, 0.625], ["S", "32h", 0.0785, 0.2775, 0.9302]]}}, "measured": ["Measured at an unlisted temperature: a = 5.820 Å, b = 13.359 Å and c = 23.184 Å (Bensch and Dürichen, Chemische Berichte, 1996; COD 1509519). The relaxed volume is 1.3% smaller. In the measured cell, the relaxed fractional coordinates put every atom within 0.03 Å of its measured place."], "notes_on_the_results": {"notes": ["Relaxed Rb₂AgVS₄: space group Fddd, 16 atoms in the primitive cell, 27.79 Å³ per atom, 3.42 g/cm³", "Neighbours: Rb has 8 S at 3.33 to 3.78 Å. Ag has 4 S at 2.52 Å and 2 V at 2.91 Å [AgS₄ tetrahedron, angles 94 to 118°]. V has 4 S at 2.19 Å and 2 Ag at 2.91 Å [VS₄ tetrahedron, angles 107 to 114°]. S has 1 V at 2.19 Å, 1 Ag at 2.52 Å (V–S–Ag 76°) and 4 Rb at 3.33 to 3.78 Å. The shortest Rb–Ag distance is 3.96 Å and Rb–V 3.96 Å.", "Formation energy: −1.073 eV per atom, from bcc Rb (space group Im-3m), fcc Ag (space group Fm-3m), bcc V (space group Im-3m) and orthorhombic S₈ (space group Fddd).", "Magnetism: no moments survive from a start with parallel spins.", "Band gap (optB88-vdW): 1.33 eV, indirect, from a point near k = (0.51, 0, 0.05) to Γ. The least direct gap is 1.45 eV, at a point near k = (0.49, 0, 0.02). Here k is in the reciprocal axes of the conventional cell."]}, "run_times": {"this_calculation": ["VASP, optB88-vdW single point, 2 runs (16 atoms): 1.7 min (15 k-points, spin-polarised, light settings) and 2.2 min (48 k-points) on 32 vCPUs.", "The learned potential PET-OMat, finite-difference Hessian to precondition DFT's relaxation (16 atoms): 13 s on 4 vCPUs (AMD EPYC).", "VASP, optB88-vdW relaxation (16 atoms, 15 k-points, 5 steps): 4.4 min on 32 vCPUs (AMD EPYC).", "VASP, optB88-vdW single point with band energies (16 atoms, 20 k-points, bands at 85 k-points): 7.8 min on 32 vCPUs (AMD EPYC).", "Together these used 8.6 vCPU-hours."]}}